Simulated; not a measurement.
{"formula": "BiGaO2S", "space_group": "P4mm", "property": "Seebeck coefficient against doping and temperature", "of": {"carriers": "electrons"}, "method": {"name": "Boltzmann equation at a constant relaxation time, on HSE06's bands with spin–orbit coupling, as our own script fitted them to its levels and r²SCAN's", "program": "The DFT code and BoltzTraP2 26.3.1", "known_error": "In our only tests with gaps over 1 eV in r²SCAN, on three oxides and TiCoSb, whose gaps reach 2.2 eV, it fell short of all 14 measured coefficients, typically by a third."}, "notes": ["BoltzTraP2 interpolated the bands from 372 k-points that symmetry leaves distinct, and misses further points near the edges by about 1 meV.", "Each mass is that of one parabolic band with as many electrons and the same conductivity or Seebeck coefficient.", "The values without an axis are for grains of all orientations side by side.", "While one sign of carrier conducts, the coefficient depends on how the relaxation time changes with energy, and not on its length. The second set of values has scattering in proportion to the density of states, which in doped crystals missed measurements by more, nearly always falling short, and sometimes had the wrong sign.", "Doping only moves the Fermi level in the static crystal's bands, which is crude at 10²¹ per cm³. Phonon drag and polarons are left out, and whether the crystal can be so doped or so heated isn't calculated."], "caution": "Some of these results are doubtful; see the notes after them.", "structure": {"cell": {"a": 3.781, "c": 5.647}, "sites": [["Bi", "1a", 0, 0, 0], ["Ga", "1b", 0.5, 0.5, 0.3658], ["O", "2c", 0.5, 0, 0.246], ["S", "1b", 0.5, 0.5, 0.7605]], "relaxed_in": "r²SCAN", "starting_structure": "a calculated one from the Open Quantum Materials Database"}, "values": {"net_doping_per_cm3": [1e+18, 1e+19, 1e+20, 1e+21], "seebeck_coefficient_microvolt_per_K": {"300 K": [-357, -170, -49, null], "600 K": [-448, -254, -100, null], "900 K": [-509, -314, -147, null]}, "seebeck_coefficient_with_scattering_by_density_of_states_microvolt_per_K": {"300 K": [-312, -131, -24, null], "600 K": [-395, -203, -48, null], "900 K": [-444, -249, -76, null]}, "seebeck_coefficient_by_axis_microvolt_per_K": {"a": {"300 K": [-359, -171, -51, null], "600 K": [-450, -257, -105, null], "900 K": [-515, -321, -156, null]}, "c": {"300 K": [-354, -167, -44, null], "600 K": [-440, -246, -82, null], "900 K": [-490, -294, -116, null]}}, "conductivity_over_relaxation_time_1e18_per_ohm_m_s": {"300 K": [0.08, 0.8, 7.3, null], "600 K": [0.077, 0.77, 7.1, null], "900 K": [0.073, 0.73, 6.7, null]}, "conductivity_over_relaxation_time_by_axis_1e18_per_ohm_m_s": {"a": {"300 K": [0.089, 0.89, 8.3, null], "600 K": [0.087, 0.87, 8.2, null], "900 K": [0.084, 0.84, 8.0, null]}, "c": {"300 K": [0.063, 0.62, 5.2, null], "600 K": [0.058, 0.57, 4.8, null], "900 K": [0.052, 0.51, 4.2, null]}}, "fermi_level_above_the_conduction_band_bottom_eV": {"300 K": [-0.04, 0.03, 0.21, null], "600 K": [-0.14, -0.01, 0.2, null], "900 K": [-0.26, -0.07, 0.17, null]}, "conductivity_mass_in_electron_masses": {"300 K": [0.35, 0.35, 0.39, null], "600 K": [0.36, 0.37, 0.4, null], "900 K": [0.38, 0.39, 0.42, null]}, "seebeck_mass_in_electron_masses": {"300 K": [0.35, 0.34, 0.36, null], "600 K": [0.35, 0.35, 0.39, null], "900 K": [0.38, 0.38, 0.43, null]}, "highest_power_factor_over_relaxation_time_1e10_W_per_m_K2_s": {"300 K": 3.1, "600 K": 9.4, "900 K": 18}, "doping_at_that_power_factor_per_cm3": {"300 K": 4e+20, "600 K": 4e+20, "900 K": 4e+20}, "seebeck_coefficient_at_that_power_factor_microvolt_per_K": {"300 K": -37, "600 K": -65, "900 K": -92}, "with_a_coefficient_of_at_least_100_microvolt_per_K": {"highest_power_factor_over_relaxation_time_1e10_W_per_m_K2_s": {"300 K": 2.4, "600 K": 7.1, "900 K": 17}, "doping_at_that_power_factor_per_cm3": {"300 K": 2e+19, "600 K": 1e+20, "900 K": 3e+20}, "seebeck_coefficient_at_that_power_factor_microvolt_per_K": {"300 K": -133, "600 K": -100, "900 K": -100}}, "gap_of_these_bands_eV": 2.3}, "ground_state": {"method": "r²SCAN", "program": "dft", "energy_above_hull_meV_per_atom": 73, "magnetic_order": "none"}, "notes_on_the_results": {"notes": ["The bands are r²SCAN's, corrected by a fit to HSE06's own levels at 63 k-points. Near the edges the fit misses a point that is left out of it by about 2 meV, on average.", "The bands have a gap of 2.30 eV, against a gap of 1.73 eV in r²SCAN with spin–orbit coupling.", "Within 0.3 eV of their bottom, the conduction bands have minima at Γ (one valley).", "A null Seebeck coefficient at one doping is where the Fermi level would lie over 0.5 eV beyond the gap, which wasn't calculated.", "The highest power factor is sought among the dopings of 10¹⁷ to 10²¹ per cm³ that give the coefficient the carriers' own sign, and leave the Fermi level within 0.5 eV of the gap. At 300, 600 and 900 K its coefficient is under 100 μV/K in size, so the carriers' own conduction of heat would leave a poor thermoelectric.", "The remaining notes are on the crystal's structure and ground state.", "Spin–orbit coupling narrows the gap in r²SCAN little, if at all. In our tests on such compounds of Pb, Bi or Po, that gap was typically 20 to 30% narrower than HSE06's, which may itself be too wide."]}, "run_times": {"this_property": ["r²SCAN+SOC single point with band energies, 4 runs (5 atoms, 100 k-points): from 11 s (bands at 5 k-points) to 20 s (bands at 60 k-points) on 4 vCPUs (Intel Xeon), summing to 56 s.", "r²SCAN+SOC single point with band energies, 2 runs (5 atoms, 100 k-points): 15 s (bands at 182 k-points) and 16 s (bands at 158 k-points) on 16 vCPUs (Intel Xeon).", "Gaussian-process model of a hybrid's correction to the bands, 3 runs: 2 s each on 4 vCPUs (AMD EPYC), summing to 6 s.", "HSE06+SOC single point with band energies, 2 runs (5 atoms, 64 k-points, light settings): 46 s (bands at 28 k-points) and 48 s (bands at 20 k-points) on 16 vCPUs (Intel Xeon).", "BoltzTraP2, band interpolation and Boltzmann transport (5 atoms, 8 bands, 372 irreducible k-points): 7 s on 4 vCPUs (AMD EPYC).", "BoltzTraP2, band interpolation and search for valleys (5 atoms, 8 bands, 372 irreducible k-points): 4 s on 4 vCPUs (AMD EPYC).", "Together these used 38 vCPU-minutes."]}}